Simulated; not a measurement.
{"formula": "CsYZnBr6", "space_group": "P312", "property": "effective masses", "method": {"name": "r²SCAN+rVV10 without spin–orbit coupling or phonons, as the bare bands' conductivity masses, averaged over each edge's carriers at 300 K", "program": "The DFT code and BoltzTraP2 26.3.1", "known_error": "We have no test on bands as narrow as its holes', whose masses depend strongly on the functional, and whose real carriers often hop as small polarons, while in our tests the electrons' masses of 12 semiconductors were 8% off HSE06's."}, "notes": ["A carrier's mass is the harmonic mean over directions.", "The distance to the next band is the least at one k-point, among the states within 0.1 eV of the edge.", "Spin–orbit coupling splits a degenerate valence top, and can make the holes' density-of-states mass lighter.", "Values are capped at 50 mₑ. A heavier mass is only rough, and the interpolation's noise can make it far too light.", "The remaining notes are on the crystal's structure and ground state.", "The gap of a halide in r²SCAN+rVV10 is typically 25 to 35% too narrow, by our tests."], "structure": {"cell": {"a": 6.962, "c": 8.094}, "sites": [["Cs", "1a", 0, 0, 0], ["Y", "1d", "1/3", "2/3", 0.5], ["Zn", "1f", "2/3", "1/3", 0.5], ["Br", "6l", 0.3745, 0.0181, 0.692]], "relaxed_in": "r²SCAN+rVV10", "starting_structure": "a calculated one from the Alexandria database"}, "values": {"electron_mass_mₑ": 0.85, "electron_masses_by_direction_mₑ": {"in the ab plane": 0.7, "along c": 1.5}, "electron_density_of_states_mass_mₑ": 0.81, "effective_density_of_conduction_states_at_300_K_per_cm3": 1.8e+19, "conduction_bottom_at": "Γ", "distance_to_the_next_conduction_band_eV": 1.08, "hole_mass_mₑ": 4.5, "hole_masses_by_direction_mₑ": {"in the ab plane": 3.1, "along c": "over 50"}, "hole_density_of_states_mass_mₑ": 9.7, "effective_density_of_valence_states_at_300_K_per_cm3": 7.5e+20, "valence_top_at": "A", "distance_to_the_next_valence_band_eV": 0.0}, "ground_state": {"method": "r²SCAN+rVV10", "program": "dft", "energy_above_hull_meV_per_atom": 68, "magnetic_order": "none"}, "notes_on_the_results": {"notes": ["The valence band comes within 0.02 eV of its top at Γ too.", "Holes, whose edge lies at A: 3.07 mₑ in the ab plane and 68 along c, with a harmonic mean of 4.51. Their band comes within 0.02 eV of that edge at Γ, where the gap counts as direct. Their density-of-states mass, with all bands and valleys, is 9.67 mₑ. Two bands meet at the edge, to within 5 meV."]}, "run_times": {"this_property": ["r²SCAN+rVV10 single point with band energies, 2 runs (9 atoms, 48 k-points): 7 s (bands at 1 k-point) and 13 s (bands at 27 k-points) on 4 vCPUs (Intel Xeon).", "r²SCAN+rVV10 single point with band energies, 4 runs (9 atoms, 48 k-points): from 11 s (bands at 155 k-points) to 29 s (bands at 197 k-points) on 16 vCPUs (Intel Xeon), summing to 90 s.", "BoltzTraP2, band interpolation and Boltzmann transport (9 atoms, 9 bands, 351 irreducible k-points): 5 s on 4 vCPUs (Intel Xeon).", "Together these used 26 vCPU-minutes."]}}